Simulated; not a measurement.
{"compound": "C10H30O3Si7", "formula": "C10H30O3Si7", "g_per_mol": 394.9, "smiles": "C[Si]12O[Si]3(C)[Si](C)(C)[Si](C)(O1)[Si](C)(C)[Si](C)(O2)[Si]3(C)C", "crystal": "The start is a measured structure (at 150 K, Stueger et al., 2011, doi:10.1021/om200025n; COD 4064297). As it's used here, it's in C2/m and is made of molecules, with 2 C10H30O3Si7 in a primitive cell.", "method": "Plane-wave PAW DFT in VASP 6.6.1, at 520 eV, without spin–orbit coupling. rev-vdW-DF2 relaxed the crystal, with its cell and in its starting symmetry unless a mode at Γ proved clearly unstable, and the free molecule. r²SCAN-D4, r²SCAN+rVV10 and, in all but the dearest crystals, PBE0-D4 are single points on those structures. The compound is taken to stay this crystal and to evaporate whole: melting, other crystal forms, the loss of a ligand and decomposition weren't calculated, so a value doesn't show that it can be sublimed. Each molecule is in a cube that keeps it over 9 Å from its images, with a dipole correction. The crystal's k-mesh is 2×2×2 for its energies, in a primitive cell of 10.2×10.4×10.4 Å. PBE0's exact exchange is cut off at 7 Å in both phases. No larger or smaller molecule was tried in the vapour. Its vibrations weren't calculated, so it has no vapour pressure, and the crystal's stability is untested.", "known_errors": ["In a check against measurements, rev-vdW-DF2 met our marks for enthalpies and temperatures, but missed our mark for changes between like compounds. They're mostly halides, carbonyls, cyclopentadienyls and β-diketonates, with no amide or alkoxide. Some vibrations, single points and gases' shapes were redone after its first scores.", "On 69 measured crystals the enthalpy's mean error was 13% in rev-vdW-DF2, 13% in r²SCAN-D4, 19% in r²SCAN+rVV10 and 11% in PBE0-D4, with biases of +8%, +3%, +17% and +3%. Part of that is the measurements', as two of one compound differ by 13% on average, in the 39 that have several. In rev-vdW-DF2 the change between 92 like pairs was off by 14 kJ/mol (81% of its mean size), with the right sign in 40 of the 53 changes of 10 kJ/mol or more.", "On 29, the kelvins at which a measured pressure is reached were off by 8%, 12%, 8% and 12%, in that order of methods, and the pressures by a mean 1.0, 1.6, 1.0 and 1.7 powers of ten. For the 16 metal-organics, hypothetical packings included, log10 of the calculated pressure over the measured one averaged +1.2, +1.9, +0.1 and +2.4, and 9 M(acac)3's entropies of sublimation were 12 to 20% too high, which r²SCAN+rVV10's high enthalpies offset.", "Hypothetical packings were off by 24% in 25 enthalpies and 15% in 6 temperatures, in rev-vdW-DF2. The worst temperature, ZrBr4's, was off by -44%.", "A second DFT program, our DFT code, repeated 44 early crystals' static energies on the same structures. It differed by a mean 1.5% in r²SCAN+rVV10, but was always lower in rev-vdW-DF2: by 4 to 7% for compounds with carbon, and by up to 18% for halides.", "In small crystals, 680 eV (six tested) or finer grids (five) moved the static energies by 0.6% at most. Another 3 Å on the least vacuum and the mesh's least repeat (eleven) moved them by up to 0.3%, or 2% in SbI3. A larger cell for the vibrations moved six crystals' entropies by up to 1.6%, and their lowest optical modes by up to 7%, but in 39 whose first cell had forces of over 0.04 eV/Å it moved the entropy by up to 6%, and in 17 of those a low mode by 10 to 58%. ", "For a random 30 early molecules of over 35 atoms, a longer search of the gas's shapes, from another seed, gained at most 0.6 kJ/mol (0.3% of the static energy). "], "spin": {"net_unpaired_electrons": "0", "about": "No other spin of the crystal's own molecule was calculated."}, "sublimation": [{"change": "C10H30O3Si7, crystal → C10H30O3Si7, gas", "static_energy_kJ_per_mol": {"rev-vdW-DF2": 116.3, "r²SCAN-D4": 103.4, "r²SCAN+rVV10": 114.4, "PBE0-D4": 105.8, "range": "12.9 kJ/mol, 12% of their mean size"}, "enthalpy_at_298_K_kJ_per_mol_guessed_as_2RT_less": {"rev-vdW-DF2": 111.4, "r²SCAN-D4": 98.5, "r²SCAN+rVV10": 109.5, "PBE0-D4": 100.8, "range": "12.9 kJ/mol, 12% of their mean size"}}], "parts_of_the_first_static_energy_kJ_per_mol": {"parting_the_rigid_molecules_in_rev-vdW-DF2": 121.8, "their_relaxing_in_the_gas_in_rev-vdW-DF2": -5.5, "the_D4_term_of_r²SCAN-D4": 78.7, "the_D4_term_of_PBE0-D4": 127.0}, "in_rev-vdW-DF2": {"mean_bonds_Å": {"measured": {"Si–O": 1.654, "Si–C": 1.874, "Si–Si": 2.361}, "relaxed_crystal": {"Si–O": 1.673, "Si–C": 1.889, "Si–Si": 2.377}, "gas": {"Si–O": 1.674, "Si–C": 1.889, "Si–Si": 2.367}}, "crystal": {"density_g_per_cm3": 1.213, "short_contacts_between_molecules_Å": {"H···H": 1.94, "C···H": 2.73, "Si···H": 3.19}, "space_group": "C2/m", "hall_symbol": "-C 2y", "cell_Å_and_degrees": [15.516, 13.799, 10.208, 90.0, 98.433, 90.0], "fractional_sites": "Si 0.7528 0.5000 0.4739; Si 0.8951 0.5000 0.7089; Si 0.6910 0.6311 0.6786; Si 0.8357 0.6420 0.7928; Si 0.6160 0.5000 0.7623; O 0.8555 0.5000 0.5453; O 0.7045 0.5973 0.5232; C 0.7471 0.5000 0.2918; C 0.0170 0.5000 0.7192; C 0.1286 0.2485 0.6559; C 0.8920 0.7558 0.7446; C 0.8460 0.6454 0.9807; C 0.6237 0.5000 0.9498; C 0.4955 0.5000 0.6953; H 0.7797 0.5646 0.2588; H 0.6789 0.5000 0.2439; H 0.0388 0.4356 0.6693; H 0.0493 0.5000 0.8228; H 0.1636 0.3000 0.6000; H 0.1207 0.2816 0.7515; H 0.0632 0.2363 0.5997; H 0.8614 0.8198 0.7833; H 0.8876 0.7651 0.6368; H 0.9615 0.7550 0.7881; H 0.9154 0.6446 0.0245; H 0.8137 0.5846 0.0234; H 0.8176 0.7134 0.0124; H 0.5908 0.5645 0.9834; H 0.6912 0.5000 0.0006; H 0.4813 0.5000 0.5866; H 0.9643 0.0647 0.7307"}, "gas": {"C10H30O3Si7": {"search": "The learned potential OrbMol-v2 relaxed 24 shaken starts, with any groups turned, and no other isomer tried. DFT relaxed the shape that it has in the crystal's start, and the potential's lowest. They ended within 0.3 kJ/mol.", "dipole_D": 2.04, "structure_Å": "Si 0.981 1.500 -1.292; Si 1.232 0.591 1.573; Si -1.822 0.961 -0.314; Si 0.627 -1.496 -1.308; Si -1.063 1.052 1.926; Si 1.608 -1.628 0.842; Si -1.723 -1.224 -1.217; O 1.633 1.536 0.227; O -0.640 1.811 -1.178; O 1.183 -0.018 -1.918; C 1.800 2.753 -2.373; C 2.358 1.144 2.979; C -3.456 1.850 -0.614; C 1.206 -2.829 -2.507; C -1.254 2.825 2.583; C -1.937 -0.149 3.105; C 3.477 -1.923 0.663; C 0.869 -2.966 1.966; C -2.631 -2.541 -0.197; C -2.422 -1.207 -2.983; H 1.669 3.765 -1.961; H 2.879 2.551 -2.452; H 1.370 2.734 -3.385; H 3.417 0.997 2.713; H 2.206 2.212 3.204; H 2.150 0.567 3.894; H -3.404 2.893 -0.263; H -4.277 1.346 -0.077; H -3.704 1.860 -1.688; H 2.305 -2.838 -2.580; H 0.876 -3.825 -2.169; H 0.795 -2.655 -3.514; H -2.316 3.109 2.654; H -0.754 3.545 1.916; H -0.808 2.926 3.586; H -1.504 -0.089 4.117; H -1.855 -1.193 2.767; H -3.009 0.094 3.186; H 3.681 -2.911 0.219; H 3.933 -1.159 0.014; H 3.980 -1.880 1.642; H 1.337 -2.941 2.963; H -0.215 -2.839 2.102; H 1.039 -3.969 1.543; H -3.711 -2.328 -0.157; H -2.504 -3.540 -0.647; H -2.260 -2.591 0.838; H -1.912 -0.450 -3.599; H -3.499 -0.973 -2.980; H -2.290 -2.186 -3.471"}}}, "run_times": ["r²SCAN single point on a molecule, to choose its spin, in VASP (50 atoms): 86 s on 16 vCPUs (AMD EPYC).", "rev-vdW-DF2 relaxation of a crystal and its cell in VASP (100 atoms): 572 s on 16 vCPUs (AMD EPYC).", "single points on a crystal, up to r²SCAN+rVV10, in VASP (100 atoms): 746 s on 16 vCPUs (AMD EPYC).", "single points on a crystal, up to PBE0, in VASP (100 atoms): 2,517 s on 16 vCPUs (AMD EPYC).", "rev-vdW-DF2 single point on a molecule in its crystal's shape, in VASP (50 atoms): 122 s on 16 vCPUs (AMD EPYC).", "a search of a molecule's shapes, with the learned potential OrbMol-v2 (50 atoms): 51 s on 8 vCPUs (Intel Xeon).", "rev-vdW-DF2 relaxation of a molecule in VASP, 2 runs (50 atoms): 410 to 543 s each on 16 vCPUs (AMD EPYC).", "single points on a molecule, up to r²SCAN+rVV10, in VASP (50 atoms): 563 s on 16 vCPUs (AMD EPYC).", "single points on a molecule, up to PBE0, in VASP (50 atoms): 237 s on 16 vCPUs (Intel Xeon)."]}